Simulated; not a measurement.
{"formula": "ZnV2O6", "space_group": "C2/m", "property": "point defect", "of": {"defect": "interstitial V"}, "method": {"name": "DD-RSH-CAM supercell at one k-point, with the atoms held where r²SCAN left them after a search in PBEsol, and corrected for its size", "program": "VASP 6.6.1, with our DFT code for the band gap and the permittivities, and pydefect 0.10.1 for the correction", "known_error": "This sort of defect wasn't checked systematically, but donors' levels deeper than 0.1 eV were 0.4 eV from measured ones on average, and anion vacancies' 0.2 eV."}, "notes": ["Charges from +5 to +1 were calculated, in a supercell of 72 atoms whose images lie 9.6 Å apart. There, at one mean-value k-point, away from Γ, VASP relaxed 26 defect structures with PBEsol, and then, with r²SCAN, the best at each charge that the defect held. A relaxation stops, often at its first step in the second functional, once it is predicted to gain under 4 meV more in the first or 8 meV in the second, and that gain is counted. One that runs out of steps may have up to 50 meV left. The size correction (after Kumagai and Oba) uses a static permittivity of 10 to 27 by axis.", "Only its likeliest places were calculated, so a lower one may have been missed. Only the nearest neighbours are listed, so longer bonds may be left out.", "The remaining notes are on the crystal's structure and ground state.", "A measured crystal that otherwise matches it is reported with a distortion to a lower symmetry, which the calculated one lacks.", "In our tests on thirteen oxides of pentavalent V, the gap in r²SCAN was from 13% narrower than the measured one to 30% wider, and more often wider."], "caution": "Some of these results are doubtful; see the notes after them.", "values": {"host_band_gap_eV": 4.87, "stable_charges": [5, 4, 3, 2, 1, 0], "further_charges_may_be_stable": true, "transition_levels": [{"charges": "+5/+4", "above_valence_band_eV": 1.51, "below_conduction_band_eV": 3.36}, {"charges": "+4/+3", "above_valence_band_eV": 1.61, "below_conduction_band_eV": 3.25}, {"charges": "+3/+2", "above_valence_band_eV": 1.69, "below_conduction_band_eV": 3.18}, {"charges": "+2/+1", "above_valence_band_eV": 3.63, "below_conduction_band_eV": 1.24}, {"charges": "+1/0", "above_valence_band_eV": null, "below_conduction_band_eV": null}]}, "structure": {"cell": {"a": 9.265, "b": 3.477, "c": 6.633, "beta": 110.34}, "sites": [["Zn", "2a", 0, 0, 0], ["V", "4i", 0.1958, 0, 0.6607], ["O", "4i", 0.0379, 0, 0.7276], ["O", "4i", 0.3059, 0, 0.4325], ["O", "4i", 0.3458, 0, 0.8888]], "relaxed_in": "r²SCAN", "starting_structure": "a measured one from the Crystallography Open Database"}, "ground_state": {"method": "r²SCAN", "program": "our DFT code", "energy_above_hull_meV_per_atom": 4, "magnetic_order": "none"}, "notes_on_the_results": {"notes": ["VASP then ran DD-RSH-CAM on five of the defect's structures and on the perfect cell, with the atoms held. Those are the states that were stable in r²SCAN or might become so, and the hybrid hasn't tested any other charge. The valence-band top is the perfect cell's highest level, moved by r²SCAN's step from its k-point to the true top, and the gap of 4.9 eV is DD-RSH-CAM's by our DFT code. DD-RSH-CAM's share of exact exchange falls from 100% at short range to 19% at long range, which is the inverse of the crystal's electronic permittivity, and is half way between at 0.3 Å. Where a band edge is made of d levels whose shell isn't full, DD-RSH-CAM's gap can be far too wide: by 1 to 3 eV in the monoxides from MnO to NiO (Liu et al., 2020, J. Phys.: Condens. Matter 32, 015502). In our tests it is 0.7 eV too wide in TiO₂, whose shell is empty, and in LiCoO₂, whose cobalt has no moment, it is 6.5 eV where HSE06 gives 4.2.", "As the Fermi level rises through the gap, the defect's charge goes from +5 to +4, then +3, then +2, then +1, then 0. (+5/+4) lies 1.51 eV above the valence-band top and 3.36 eV below the conduction-band bottom. (+4/+3) lies 1.61 eV above the valence-band top and 3.25 eV below the conduction-band bottom. (+3/+2) lies 1.69 eV above the valence-band top and 3.18 eV below the conduction-band bottom. (+2/+1) lies 3.63 eV above the valence-band top and 1.24 eV below the conduction-band bottom. (+1/0) isn't settled: at a charge of 0, a further electron may well be held like the one before it, but this method can't show by how much. It isn't known whether the defect can turn negative.", "Counting from the valence-band top, the study from r²SCAN's energies, in HSE06's gap of 3.8 eV, has (+5/+4) at 1.63 eV; (+4/+3) at 1.94 eV; (+3/+2) at 2.03 eV; (+2/+1) at 3.22 eV; (+1/0) not settled. That puts (+5/+4) 2.18 eV, (+4/+3) 1.87 eV, (+3/+2) 1.79 eV and (+2/+1) 0.60 eV below HSE06's conduction-band bottom. Not all of that study's levels are settled.", "At a charge of +3, with two unpaired electrons and 81% of the atoms' spin on two V, it has 4 O at 1.69 to 1.87 Å, and 2 Zn atoms have moved 0.7 to 0.8 Å away from it. At a charge of +2, with three unpaired electrons and 84% of the atoms' spin on three V, it has 4 O at 1.68 to 1.89 Å, and 2 Zn atoms have moved 0.8 Å away from it. At a charge of +4, with one unpaired electron and 78% of the atoms' spin on one V, it has 4 O at 1.65 to 1.85 Å, and 2 Zn atoms have moved 0.7 to 0.8 Å away from it. At a charge of +1, with two unpaired electrons and 88% of the atoms' spin on three V, it has 5 O at 1.70 to 1.96 Å, and one Zn atom has moved 0.8 Å away from it. At a charge of +5, it has 4 O at 1.65 to 1.88 Å, and 2 Zn atoms have moved 0.7 to 0.8 Å away from it.", "At a charge of +2, DD-RSH-CAM leaves a force of 4.0 eV/Å, net of any in the perfect cell, on an atom, so that state might gain up to some tenths of an eV by relaxing.", "Where V has a partly filled d or f shell, its levels are less sure, since its structures and spins are r²SCAN's, and a hybrid too can misplace such a shell. At a charge of +5 the correction for the cell's size is 3.1 eV. It takes the charge as a point, and hasn't been tested here at so high a charge, so what rests on that state is less sure than usual.", "The charges +4 and +3 are stable by 0.05 eV at most, which is within this method's error, so they may not all be stable.", "The remaining notes are on the crystal's structure and ground state.", "The crystal's relaxation began in space group C2 with 9 atoms in the primitive cell, and ended within 0.03 Å of the higher symmetry of space group C2/m."]}, "run_times": {"this_property": ["Our DFT code, r²SCAN DFPT permittivity and Born charges with their ground state (9 atoms, 144 k-points, further k-points of its own for the field's response): 5 s on 16 vCPUs (AMD EPYC).", "Our DFT code, RPA@r²SCAN dielectric matrix at one q-point with its ground state (9 atoms, 9 k-points, 899 empty bands, 150 eV screening cutoff): 9 s on 16 vCPUs (AMD EPYC).", "Our DFT code, DD-RSH-CAM single point (9 atoms, 108 k-points): 38 s on 16 vCPUs (AMD EPYC).", "Our DFT code, DD-RSH-CAM's screened stand-in single point with band energies (9 atoms, 108 k-points, bands at 5 k-points): 72 s on 16 vCPUs (AMD EPYC).", "Our DFT code, r²SCAN single point (9 atoms, 108 k-points): 6 s on 4 vCPUs (AMD EPYC).", "Our DFT code, HSE06 single point with band energies (9 atoms, 108 k-points, bands at 5 k-points): 45 s on 16 vCPUs (AMD EPYC).", "Our DFT code, r²SCAN single point with band energies (9 atoms, 240 k-points, bands at 4 k-points): 20 s on 4 vCPUs (Intel Xeon).", "Our DFT code, r²SCAN DFPT Γ-point phonons, permittivity and Born charges with their ground state (9 atoms, 144 k-points, further k-points of its own for the field's response): 17 s on 16 vCPUs (AMD EPYC).", "pydefect, finite-size charge corrections, 39 runs: 2 to 4 s each on 4 vCPUs, summing to 99 s.", "Its runs, timed or not, include those on the perfect crystal, and the semilocal search for the defect's structures."]}}